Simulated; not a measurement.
{"material": "amorphous SiO₂/largely crystalline HfO₂ with an oxide layer of 75% B and 25% Hg", "family": "dipole layers between amorphous silica and largely crystalline hafnia", "design": {"dopant": "Hg", "codopant": "B", "share": 75}, "added_cations_1e14_per_cm2": {"B": 5.44, "Hg": 1.81}, "method": "Learned potentials made this structure. NEP89 quenched the two films, and PET-MAD relaxed them, and then, with every mass set to 25 u, melted the middle of the stack at 5000 K, held it at 3200 K for 4.5 ps, cooled it to 1400 K in 9 ps and then to 100 K, and relaxed it. r²SCAN at 500 eV (PAW, Γ point, dipole correction) then relaxed it for up to 12 steps, towards 0.12 eV/Å. Atoms tagged 0 stayed where the potentials put them, and those tagged 2 moved as one body. The undoped stacks' and crystalline oxides' values were calculated beforehand in the DFT code, with the same PAW files. A threshold shift is the vacuum step of a blank, which is the same stack with a layer of HfO₂, less this stack's.", "check_against_measurements": "This method missed its check: for six elements, differences between mean shifts were 0.32 V off, where 0.25 was allowed and predicting no change gives 0.44. That supports a large change's direction, and not its size. The other quantities are unchecked. No measured shift was compared for B. No measured shift was compared for Hg.", "limits": "There is no silicon channel, gate metal or fixed charge, and the layer was put at the interface by hand. The potentials have no explicit long-range electrostatics. PET-MAD's energies favour large dipoles more than r²SCAN's do, so it probably exaggerates differences between layers. The slab's free faces can set its gap. The melt's height is fixed by an assumed volume for each oxide, which the added thickness mostly repeats.", "note": "This is one small glass. Its step scatters from glass to glass by 0.6 to 1.2 V, depending on the layer, so only the mean of many is a prediction. A state's shares are as the DFT code divides it among the atoms, and another division would give other shares.", "zero_of_the_shifts": "The blank only adds HfO₂ to HfO₂, which should shift nothing, yet its vacuum step lies 0.26 ± 0.05 V from that of the stack with no layer, for an unknown cause. So the zero of these shifts is unsure by about that much, and those from the blank were mostly more negative than the measured ones.", "threshold_shift_of_all_cells_V": {"mean": -0.563, "standard_error": 0.1, "cells": 96, "mean_from_the_stack_with_no_layer": -0.303}, "left_out_of_the_mean_because": "the gap was under 0.2 eV", "r2SCAN": {"vacuum_step_hafnia_less_silica_eV": -1.589, "slab_gap_eV": 0.016, "highest_filled_state_shares": {"Si": 0.04, "O": 0.89, "Hf": 0.01, "B": 0.01, "Hg": 0.05}, "lowest_empty_state_shares": {"Si": 0.0, "O": 0.95, "Hf": 0.04, "B": 0.01, "Hg": 0.0}, "threshold_shift_V": -0.343, "largest_force_left_eV_per_angstrom": 0.09, "dopants": {"B": {"effective_coordination_number": 2.95, "oxygen_bond_angstrom": 1.365, "share_of_its_oxygens_on_Si": 0.24, "share_of_its_oxygens_on_Hf": 0.71}, "Hg": {"effective_coordination_number": 1.51, "oxygen_bond_angstrom": 2.097, "share_of_its_oxygens_on_Si": 0.67, "share_of_its_oxygens_on_Hf": 0.33}}, "Si_O_Si_bridges": 43, "oxygens_on_one_Si": 9, "O_O_bonds": 0}, "structure_from_the_learned_potentials": {"cell_angstrom": [10.5, 10.5, 29.0], "elements": "Si O O O O Si Si O O O Si O Si O O Si Si O Si Si O O O O O O O Si O O Si O O O O O O O Si O Si Si O O Si O Si O O O O Si O O O O Si O O O Si O O Si O O Si O O Si Si Si O Hf Hf O O O O O O O O Hf O Hf O O O O O Hf O Hf O Hf O O O O O Hf Hf O O Hf Hf O O O O O Hf Hf O O O O Hf Hf O O O O Hf Hf O O O O Hf Hf O O Hf Hf O Hf Hf O O O Hf O O O B O Hg O B O B O B B O O O B O O Hg", "tags": "0000010110110111001010101011001011000011011001010110110111100001101001002212221211111122212121211221211122121112221111221221121112222221122122111111111111111111111", "positions_angstrom": [[2.89, 8.423, 5.956], [7.888, 6.806, 6.305], [8.286, 2.009, 7.283], [9.665, 8.575, 5.808], [4.387, 8.602, 5.381], [7.456, 3.463, 14.582], [6.776, 9.222, 8.838], [4.105, 3.465, 10.058], [8.321, 0.998, 11.921], [8.072, 8.752, 7.974], [9.669, 0.172, 12.383], [9.188, 6.794, 13.772], [1.938, 3.24, 7.023], [7.347, 0.02, 9.614], [8.073, 6.171, 11.091], [9.243, 5.616, 10.096], [1.843, 8.073, 8.498], [3.144, 2.26, 6.544], [8.352, 8.167, 13.529], [1.388, 6.0, 6.498], [6.089, 1.916, 10.763], [4.971, 0.527, 5.791], [10.409, 0.731, 13.705], [1.742, 9.541, 5.599], [9.05, 4.079, 10.699], [8.966, 5.626, 8.493], [0.078, 6.421, 10.485], [7.755, 4.631, 11.641], [0.643, 9.047, 7.956], [0.4, 2.81, 6.719], [0.897, 1.288, 10.062], [2.182, 4.626, 6.26], [4.441, 7.894, 12.071], [6.752, 4.693, 15.43], [7.006, 9.18, 5.546], [5.868, 2.868, 6.236], [1.496, 6.551, 8.03], [10.315, 5.756, 6.201], [3.275, 7.648, 13.202], [6.204, 8.25, 10.042], [8.16, 8.385, 6.38], [6.976, 0.635, 11.077], [6.023, 10.08, 11.859], [10.125, 0.452, 6.329], [8.85, 5.644, 6.869], [1.52, 2.64, 10.815], [0.329, 9.528, 6.418], [2.145, 7.953, 10.041], [4.987, 1.571, 8.295], [6.284, 4.366, 11.047], [1.864, 7.289, 12.395], [9.874, 1.693, 7.3], [0.25, 0.333, 11.157], [6.959, 7.826, 12.729], [2.157, 7.042, 5.521], [6.508, 5.928, 17.501], [5.918, 8.458, 11.679], [2.342, 5.247, 10.701], [9.232, 9.13, 12.511], [5.635, 9.435, 7.711], [4.702, 1.822, 6.702], [6.578, 3.609, 8.597], [3.113, 8.473, 7.573], [1.599, 6.68, 10.939], [7.893, 4.116, 13.155], [1.97, 3.516, 8.608], [2.521, 3.76, 10.108], [10.328, 1.296, 8.785], [8.047, 4.34, 6.405], [5.733, 3.271, 9.976], [7.188, 3.207, 7.127], [5.518, 9.542, 6.098], [3.477, 2.177, 21.791], [10.476, 0.706, 23.184], [1.664, 7.314, 18.225], [6.972, 2.176, 21.796], [5.222, 4.664, 23.561], [5.227, 7.105, 23.612], [7.202, 9.466, 17.555], [5.228, 9.913, 23.557], [8.667, 9.298, 19.957], [8.763, 7.198, 16.939], [7.172, 1.453, 18.644], [3.35, 10.216, 19.273], [9.527, 0.423, 17.7], [0.062, 4.507, 19.435], [10.473, 4.704, 21.604], [10.471, 7.428, 21.799], [10.482, 9.956, 21.6], [10.219, 3.235, 17.955], [1.729, 9.911, 23.555], [9.116, 9.136, 16.587], [3.474, 4.705, 21.606], [3.471, 4.844, 19.503], [10.474, 2.179, 21.798], [6.963, 4.919, 19.488], [1.733, 8.694, 19.933], [3.475, 7.426, 21.801], [8.722, 4.664, 23.56], [5.369, 6.076, 19.722], [6.979, 7.424, 21.793], [3.367, 10.133, 15.826], [5.107, 7.416, 17.848], [1.605, 5.94, 19.7], [1.729, 1.852, 23.608], [3.477, 0.706, 23.182], [5.182, 2.241, 18.362], [8.721, 7.108, 23.619], [0.08, 5.939, 17.76], [6.891, 3.688, 17.627], [8.663, 3.615, 20.035], [3.481, 9.95, 21.601], [6.975, 5.958, 23.188], [8.723, 3.294, 22.086], [5.351, 3.511, 20.002], [3.045, 8.915, 17.645], [3.892, 3.691, 17.959], [3.942, 0.823, 17.558], [6.974, 0.708, 23.187], [8.724, 8.544, 22.084], [5.266, 8.817, 19.545], [1.722, 4.66, 23.56], [8.729, 9.917, 23.552], [3.475, 6.466, 18.305], [8.696, 2.242, 17.424], [1.724, 8.542, 22.084], [2.057, 6.645, 16.056], [1.66, 0.718, 19.371], [1.698, 0.602, 15.322], [5.222, 1.857, 23.614], [5.224, 3.296, 22.086], [5.228, 8.542, 22.085], [1.718, 7.103, 23.614], [6.975, 9.954, 21.603], [10.47, 5.956, 23.189], [6.845, 10.18, 19.524], [1.773, 3.522, 20.014], [1.725, 3.294, 22.084], [3.472, 5.956, 23.191], [0.077, 9.424, 15.254], [8.723, 1.857, 23.613], [6.976, 4.702, 21.605], [0.099, 10.032, 19.39], [5.022, 0.836, 19.834], [3.388, 6.272, 14.071], [4.584, 0.802, 14.764], [3.325, 6.53, 15.435], [8.704, 6.009, 19.079], [3.17, 0.746, 9.209], [5.267, 9.14, 16.374], [9.298, 6.437, 17.902], [3.118, 8.862, 14.233], [6.333, 9.913, 16.555], [6.332, 2.322, 14.295], [5.809, 1.257, 14.971], [0.581, 0.099, 14.765], [4.46, 6.738, 16.075], [0.162, 8.673, 17.928], [8.616, 2.847, 15.513], [6.676, 4.808, 16.763], [7.994, 8.959, 14.891], [6.597, 0.677, 16.011], [0.354, 6.682, 14.877]]}, "structure_after_r2SCAN": {"cell_angstrom": [10.5, 10.5, 29.0], "elements": "Si O O O O Si Si O O O Si O Si O O Si Si O Si Si O O O O O O O Si O O Si O O O O O O O Si O Si Si O O Si O Si O O O O Si O O O O Si O O O Si O O Si O O Si O O Si Si Si O Hf Hf O O O O O O O O Hf O Hf O O O O O Hf O Hf O Hf O O O O O Hf Hf O O Hf Hf O O O O O Hf Hf O O O O Hf Hf O O O O Hf Hf O O O O Hf Hf O O Hf Hf O Hf Hf O O O Hf O O O B O Hg O B O B O B B O O O B O O Hg", "tags": "0000010110110111001010101011001011000011011001010110110111100001101001002212221211111122212121211221211122121112221111221221121112222221122122111111111111111111111", "positions_angstrom": [[2.89, 8.423, 5.956], [7.888, 6.806, 6.305], [8.286, 2.009, 7.283], [9.665, 8.575, 5.808], [4.387, 8.602, 5.381], [7.399, 3.46, 14.448], [6.776, 9.222, 8.838], [4.094, 3.456, 10.047], [8.317, 1.016, 11.85], [8.072, 8.752, 7.974], [9.638, 0.158, 12.252], [9.119, 6.797, 13.719], [1.938, 3.24, 7.023], [7.324, 0.034, 9.595], [8.073, 6.188, 11.072], [9.236, 5.617, 10.073], [1.843, 8.073, 8.498], [3.144, 2.26, 6.544], [8.316, 8.172, 13.42], [1.388, 6.0, 6.498], [6.072, 1.949, 10.769], [4.971, 0.527, 5.791], [10.347, 0.775, 13.574], [1.742, 9.541, 5.599], [9.014, 4.075, 10.643], [8.966, 5.626, 8.493], [0.069, 6.407, 10.48], [7.737, 4.643, 11.575], [0.643, 9.047, 7.956], [0.4, 2.81, 6.719], [0.928, 1.239, 10.012], [2.182, 4.626, 6.26], [4.388, 7.967, 12.004], [6.66, 4.704, 15.25], [7.006, 9.18, 5.546], [5.868, 2.868, 6.236], [1.496, 6.551, 8.03], [10.315, 5.756, 6.201], [3.232, 7.688, 13.106], [6.195, 8.252, 10.033], [8.16, 8.385, 6.38], [6.952, 0.663, 11.037], [6.023, 10.104, 11.848], [10.125, 0.452, 6.329], [8.85, 5.644, 6.869], [1.532, 2.58, 10.796], [0.329, 9.528, 6.418], [2.154, 7.928, 10.041], [4.987, 1.571, 8.295], [6.249, 4.403, 11.028], [1.814, 7.265, 12.377], [9.874, 1.693, 7.3], [0.269, 0.256, 11.087], [6.893, 7.823, 12.707], [2.157, 7.042, 5.521], [6.53, 6.002, 17.293], [5.886, 8.49, 11.637], [2.322, 5.211, 10.721], [9.206, 9.113, 12.408], [5.635, 9.435, 7.711], [4.702, 1.822, 6.702], [6.578, 3.609, 8.597], [3.113, 8.473, 7.573], [1.588, 6.648, 10.906], [7.931, 4.116, 13.079], [1.97, 3.516, 8.608], [2.515, 3.728, 10.108], [10.328, 1.296, 8.785], [8.047, 4.34, 6.405], [5.717, 3.291, 9.958], [7.188, 3.207, 7.127], [5.518, 9.542, 6.098], [3.446, 2.227, 21.566], [10.445, 0.756, 22.96], [1.647, 7.422, 18.023], [6.942, 2.226, 21.571], [5.191, 4.714, 23.336], [5.197, 7.155, 23.387], [7.104, 9.518, 17.375], [5.198, 9.963, 23.333], [8.639, 9.345, 19.709], [8.684, 7.354, 16.874], [7.121, 1.511, 18.465], [3.347, 10.273, 19.097], [9.485, 0.546, 17.586], [-0.003, 4.616, 19.193], [10.443, 4.754, 21.379], [10.44, 7.478, 21.574], [10.451, 10.005, 21.375], [10.298, 3.387, 17.695], [1.698, 9.96, 23.33], [9.054, 9.259, 16.485], [3.443, 4.755, 21.381], [3.528, 4.922, 19.274], [10.444, 2.229, 21.573], [6.936, 4.971, 19.3], [1.691, 8.742, 19.712], [3.444, 7.475, 21.577], [8.692, 4.714, 23.335], [5.371, 6.176, 19.497], [6.948, 7.473, 21.568], [3.316, 10.2, 15.666], [5.161, 7.493, 17.694], [1.679, 5.956, 19.526], [1.698, 1.902, 23.383], [3.446, 0.756, 22.958], [5.154, 2.298, 18.148], [8.69, 7.158, 23.394], [0.028, 6.111, 17.647], [6.839, 3.754, 17.453], [8.639, 3.599, 19.708], [3.45, 10.0, 21.376], [6.944, 6.008, 22.963], [8.692, 3.344, 21.862], [5.317, 3.594, 19.774], [2.981, 8.995, 17.437], [3.89, 3.779, 17.723], [3.921, 0.874, 17.367], [6.943, 0.758, 22.962], [8.693, 8.594, 21.859], [5.217, 8.887, 19.339], [1.691, 4.71, 23.335], [8.698, 9.967, 23.327], [3.475, 6.593, 18.128], [8.682, 2.397, 17.379], [1.693, 8.591, 21.859], [2.007, 6.659, 15.897], [1.652, 0.792, 19.258], [1.621, 0.679, 15.205], [5.192, 1.907, 23.389], [5.193, 3.346, 21.861], [5.197, 8.592, 21.86], [1.688, 7.152, 23.389], [6.944, 10.004, 21.378], [10.439, 6.006, 22.965], [6.81, 10.254, 19.335], [1.748, 3.617, 19.74], [1.695, 3.344, 21.859], [3.441, 6.006, 22.966], [0.034, 9.5, 15.119], [8.692, 1.906, 23.388], [6.945, 4.751, 21.38], [0.057, 10.12, 19.214], [4.986, 0.912, 19.639], [3.45, 6.304, 13.962], [4.509, 0.837, 14.555], [3.27, 6.512, 15.311], [8.671, 6.089, 18.97], [3.18, 0.71, 9.143], [5.208, 9.145, 16.151], [9.237, 6.585, 17.803], [3.016, 8.865, 14.165], [6.251, 9.951, 16.355], [6.282, 2.335, 14.099], [5.741, 1.28, 14.767], [0.523, 0.177, 14.611], [4.391, 6.646, 16.011], [0.162, 8.796, 17.713], [8.504, 2.84, 15.449], [6.629, 4.859, 16.574], [8.006, 9.038, 14.765], [6.503, 0.707, 15.825], [0.326, 6.728, 14.724]]}, "run_times": ["melt and quench of 2 cells with the learned potential PET-MAD, 64 runs (163 atoms): 2,008 to 6,392 s each on 4 vCPUs (AMD EPYC, Intel Xeon).", "r²SCAN relaxation, 120 runs (163 atoms): 135 to 1,587 s each on 16 vCPUs (AMD EPYC, Intel Xeon).", "HSE06 single point, 3 runs (163 atoms): 745 to 1,022 s each on 16 vCPUs (Intel Xeon)."]}